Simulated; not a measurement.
{"formula": "Ca2Ge", "space_group": "Pnma", "property": "point defect", "of": {"defect": "interstitial Ge"}, "method": {"name": "HSE06 supercell at one k-point, with the atoms held where r²SCAN left them after a search in PBEsol, and corrected for its size", "program": "VASP 6.6.1, with our DFT code for the band gap and the permittivities, our DFT code for the step to the valence-band top, and pydefect 0.10.1 for the correction", "known_error": "This sort of defect wasn't checked systematically, but donors' levels deeper than 0.1 eV were 0.3 eV from measured ones on average, and anion vacancies' 0.5 eV. Any check of this hybrid's levels against measurement, here or in the notes, used r²SCAN's step from the supercell's highest filled level to the valence-band top. None was repeated with the hybrid's own step, which is used here. That step is calculated in our DFT code, and is taken to be the same in VASP."}, "notes": ["Charges from +4 to −2 were calculated, in a supercell of 48 atoms whose images lie 11.8 Å apart. There, at one mean-value k-point, away from Γ, VASP relaxed 31 defect structures with PBEsol, and then, with r²SCAN, the best at each charge that the defect held. A relaxation stops, often at its first step in the second functional, once it is predicted to gain under 4 meV more in the first or 8 meV in the second, and that gain is counted. One that runs out of steps may have up to 50 meV left. The size correction (after Kumagai and Oba) uses a static permittivity of 23 to 27 by axis.", "Each charge's spin was chosen at a k-point that splits degenerate levels, and in PBEsol unless another came close there, so a higher one may be the true one. Only its likeliest places were calculated, so a lower one may have been missed. Only the nearest neighbours are listed, so longer bonds may be left out."], "caution": "Some of these results are doubtful; see the notes after them.", "structure": {"cell": {"a": 7.654, "b": 4.832, "c": 9.015}, "sites": [["Ca", "4c", 0.0188, 0.25, 0.1768], ["Ca", "4c", 0.1531, 0.25, 0.5757], ["Ge", "4c", 0.2536, 0.25, 0.8966]], "relaxed_in": "r²SCAN", "starting_structure": "a calculated one from the Materials Project"}, "values": {"host_band_gap_eV": 0.74, "stable_charges": [1, 0, -1, -2], "transition_levels": [{"charges": "+1/0", "above_valence_band_eV": 0.27, "below_conduction_band_eV": 0.47}, {"charges": "0/-1", "above_valence_band_eV": 0.34, "below_conduction_band_eV": 0.4}, {"charges": "-1/-2", "above_valence_band_eV": 0.55, "below_conduction_band_eV": 0.19}]}, "ground_state": {"method": "r²SCAN", "program": "our DFT code", "energy_above_hull_meV_per_atom": 0, "magnetic_order": "none"}, "notes_on_the_results": {"notes": ["VASP then ran HSE06 on five of the defect's structures and on the perfect cell, with the atoms held. Those are the states that were stable in r²SCAN or might become so, and the hybrid hasn't tested any other charge. The valence-band top is the perfect cell's highest level, moved by HSE06's own step from its k-point to the true top, and the gap of 0.7 eV is HSE06's by our DFT code. The step from the perfect cell's highest filled level to the valence-band top is 0.17 eV, by two HSE06 runs in our DFT code on r²SCAN's structures: the perfect supercell at its one k-point, and the crystal's own cell on a k-mesh. Having only one k-point shifts that level, usually downwards through the exact exchange, and counting the step from it cancels that error.", "As the Fermi level rises through the gap, the defect's charge goes from +1 to 0, then −1, then −2. (+1/0) lies 0.27 eV above the valence-band top and 0.47 eV below the conduction-band bottom. (0/−1) lies 0.34 eV above the valence-band top and 0.40 eV below the conduction-band bottom. (−1/−2) lies 0.55 eV above the valence-band top and 0.19 eV below the conduction-band bottom.", "Counting from the valence-band top, the study from r²SCAN's energies, in the same gap, has (+1/0) at 0.15 eV; (0/−1) at 0.36 eV; (−1/−2) at 0.53 eV.", "At a charge of +1, with one unpaired electron and 36% of the atoms' spin on one Ge, it has 2 Ge at 2.42 to 2.71 Å and 4 Ca at 2.77 to 2.90 Å. At a charge of 0, with two unpaired electrons and 47% of the atoms' spin on two Ge, it has 1 Ge at 2.36 Å and 1 Ca at 2.82 Å, and one Ge atom has moved 1.0 Å away from it. At a charge of −1, with one unpaired electron and 50% of the atoms' spin on two Ge, it has 1 Ge at 2.40 Å and 1 Ca at 2.75 Å, and one Ge atom has moved 1.3 Å away from it. At a charge of −2, it has 1 Ge at 2.46 Å and 6 Ca at 2.75 to 3.00 Å, and one Ge atom has moved 1.3 Å away from it.", "That near the conduction-band bottom, and at so high a charge, (−1/−2) may not lie in the gap at all, given the error of the correction for the cell's size.", "The charges 0 and −1 are stable by 0.11 eV at most, which is within this method's error, so they may not all be stable.", "Another form of this crystal is 1 meV per atom lower, so this one may be unstable to a distortion that this supercell can't hold.", "The remaining notes are on the crystal's structure and ground state.", "At its size, the gap in r²SCAN is typically 20 to 40% too narrow, by our tests, and can be under half the real one."]}, "run_times": {"this_property": ["Our DFT code, r²SCAN single point (12 atoms, 45 k-points): 9 s on 4 vCPUs (AMD EPYC).", "Our DFT code, HSE06 single point with band energies (12 atoms, 54 k-points, bands at 3 k-points): 2.9 min on 16 vCPUs (AMD EPYC).", "Our DFT code, r²SCAN single point with band energies (12 atoms, 72 k-points, bands at 4 k-points): 10 s on 4 vCPUs (AMD EPYC).", "Our DFT code, r²SCAN DFPT Γ-point phonons, permittivity and Born charges with their ground state (12 atoms, 120 k-points, further k-points of its own for the field's response): 1.8 min on 16 vCPUs (AMD EPYC).", "pydefect, finite-size charge corrections, 34 runs: 1 to 2 s each on 4 vCPUs (AMD EPYC), summing to 66 s.", "Our DFT code, HSE06 single point of the perfect supercell for the step to the valence-band top (48 atoms, 1 k-point): 20 s on 16 vCPUs (Intel Xeon).", "Our DFT code, HSE06 single point with band edges for the step to the valence-band top (12 atoms, 60 k-points): 24 s on 16 vCPUs (Intel Xeon).", "Its runs, timed or not, include those on the perfect crystal, and the semilocal search for the defect's structures."]}}